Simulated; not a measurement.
{"formula": "MnPt5", "space_group": "P4/mmm", "property": "magnetic moments under pressure", "method": {"name": "r²SCAN, from cells of slightly less and more volume with the shape and atoms relaxed, at 0 K", "program": "dft", "known_error": "In our tests of r²SCAN on three strongly magnetic metals, the net moment's fall with pressure was within 12% of the measured one in two of them, but three times too small in YFe₂, and in 29 crystals whose d ln m/d ln V was 1 or more, another meta-GGA found no magnetic order in half, and typically differed by a factor of two in the rest."}, "notes": ["The values leave out spin–orbit coupling.", "The remaining notes are on the crystal's structure and ground state.", "r²SCAN can give a metal moments that are too large, or that the real one lacks, and can choose the wrong order."], "values": {"log_moment_slope_with_log_volume": 0.64, "hydrostatic_bulk_modulus_GPa": 235}, "structure": {"cell": {"a": 2.768, "c": 11.787}, "sites": [["Mn", "1a", 0, 0, 0], ["Pt", "1d", 0.5, 0.5, 0.5], ["Pt", "2g", 0, 0, 0.331], ["Pt", "2h", 0.5, 0.5, 0.157]], "relaxed_in": "r²SCAN", "starting_structure": "a calculated one from the Alexandria database"}, "ground_state": {"method": "r²SCAN", "program": "dft", "energy_above_hull_meV_per_atom": 89, "magnetic_order": "antiferromagnetic"}, "notes_on_the_results": {"notes": ["With 2% less and more volume (steps of 0.02 in ln V), and the shape and atoms relaxed, in the same magnetic order, the pressure changes by +4.94 and −4.45 GPa, which is a bulk modulus of 235 GPa. Each 1% of volume changes a by 0.32% and c by 0.36%.", "The integral of the spin density's size, which is 0.76 μB per atom, changes by −1.32% when squeezed and by +1.25% when stretched, so d ln m/d ln V is 0.64.", "The remaining notes are on the crystal's structure and ground state.", "The crystal lies 89 meV per atom above another structure of this formula, one from Alexandria in space group Cmmm."]}, "run_times": {"this_property": ["r²SCAN relaxation in a fixed cell, 7 runs (12 atoms, 486 k-points, spin-polarised): from 17 s (1 step) to 57 s (4 steps) on 16 vCPUs (Intel Xeon), summing to 3.9 min."]}}